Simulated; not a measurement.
{"formula": "LiNb3O8", "space_group": "Cmcm", "property": "point defect", "of": {"defect": "Li vacancy"}, "method": {"name": "HSE06 supercell at one k-point, with the atoms held where r²SCAN left them after a search in PBEsol, and corrected for its size", "program": "VASP 6.6.1, with our DFT code for the band gap and the permittivities, and pydefect 0.10.1 for the correction"}, "notes": ["Charges from +3 to −1 were calculated, in a supercell of 72 atoms whose images lie 9.6 Å apart. There, at one mean-value k-point, away from Γ, VASP relaxed 19 defect structures with PBEsol, and then, with r²SCAN, the best at each charge that the defect held. A relaxation stops, often at its first step in the second functional, once it is predicted to gain under 4 meV more in the first or 8 meV in the second, and that gain is counted. One that runs out of steps may have up to 50 meV left. The size correction (after Kumagai and Oba) uses a static permittivity of 7 to 22 by axis.", "Only the nearest neighbours are listed, so longer bonds may be left out.", "In such a compound of Nb, HSE06's gap may be too wide as well as too narrow, and the levels' depths err with it.", "The remaining notes are on the crystal's structure and ground state.", "In a wide-gap oxide of Ti, V, Nb, Ta, Mo or W, the gap in r²SCAN is typically 0 to 15% below the measured edge of absorption, by our tests."], "caution": "Some of these results are doubtful; see the notes after them.", "structure": {"cell": {"a": 3.804, "b": 20.675, "c": 8.832}, "sites": [["Li", "4c", 0, 0.0139, 0.25], ["Nb", "4c", 0, 0.2596, 0.25], ["Nb", "8f", 0, 0.1274, 0.5562], ["O", "4c", 0, 0.788, 0.25], ["O", "4c", 0, 0.9208, 0.25], ["O", "8f", 0, 0.0645, 0.0746], ["O", "8f", 0, 0.2039, 0.0919], ["O", "8f", 0, 0.3469, 0.0909]], "relaxed_in": "r²SCAN", "starting_structure": "a guess, made by putting other elements into another crystal's structure, and relaxing or resizing it with learned potentials"}, "values": {"host_band_gap_eV": 4.15, "stable_charges": [3, -1], "transition_levels": [{"charges": "+3/-1", "above_valence_band_eV": 1.08, "below_conduction_band_eV": 3.07}]}, "ground_state": {"method": "r²SCAN", "program": "our DFT code", "energy_above_hull_meV_per_atom": 36, "magnetic_order": "none"}, "notes_on_the_results": {"notes": ["VASP then ran HSE06 on five of the defect's structures and on the perfect cell, with the atoms held. Those are the states that were stable in r²SCAN or might become so, and the hybrid hasn't tested any other charge. The valence-band top is the perfect cell's highest level, moved by r²SCAN's step from its k-point to the true top, and the gap of 4.1 eV is HSE06's by our DFT code.", "As the Fermi level rises through the gap, the defect's charge goes from +3 to −1. (+3/−1) lies 1.08 eV above the valence-band top and 3.07 eV below the conduction-band bottom. It takes more than one electron at once (negative U), and there the charge +2 lies 0.26 eV higher, +1 lies 0.43 eV higher and 0 lies 0.33 eV higher.", "Counting from the valence-band top, the study from r²SCAN's energies, in the same gap, has (+3/−1) at 1.04 eV.", "At a charge of −1, its 3 nearest O (at first 1.87 to 1.92 Å away) move by under 0.05 Å on average. At a charge of +3, one O atom nearby moves 2.0 Å, and then has 2 O at 1.45 to 1.49 Å.", "At a charge of +2, HSE06 leaves a force of 2.0 eV/Å, net of any in the perfect cell, on an atom of a localised state that misses being stable by 0.26 eV, so that state might gain up to some tenths of an eV by relaxing.", "The remaining notes are on the crystal's structure and ground state.", "The crystal lies 36 meV per atom above another structure of this formula, a measured one (COD 9015591) in space group P2_1/c."], "on_the_method": {"known_error": "This sort of defect wasn't checked systematically, but donors' levels deeper than 0.1 eV were 0.3 eV from measured ones on average, and anion vacancies' 0.5 eV."}}, "run_times": {"this_property": ["Our DFT code, r²SCAN single point (24 atoms, 36 k-points): 11 s on 4 vCPUs (AMD EPYC).", "Our DFT code, HSE06 single point with band energies (24 atoms, 36 k-points, bands at 1 k-point): 84 s on 16 vCPUs (AMD EPYC).", "Our DFT code, r²SCAN single point with band energies (24 atoms, 80 k-points, bands at 4 k-points): 22 s on 4 vCPUs (AMD EPYC).", "Our DFT code, r²SCAN DFPT Γ-point phonons, permittivity and Born charges with their ground state (24 atoms, 36 k-points, further k-points of its own for the field's response): 49 s on 16 vCPUs (AMD EPYC).", "pydefect, finite-size charge corrections, 25 runs: 2 to 3 s each on 4 vCPUs, summing to 56 s.", "Its runs, timed or not, include those on the perfect crystal, and the semilocal search for the defect's structures."]}}